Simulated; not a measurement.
{"formula": "Ag3At2Cl", "space_group": "Imm2", "property": "effective masses", "method": {"name": "r²SCAN+rVV10 without spin–orbit coupling or phonons, as the bare bands' conductivity masses, averaged over each edge's carriers at 300 K", "program": "The DFT code and BoltzTraP2 26.3.1", "known_error": "Without spin–orbit coupling, masses in compounds of Tl, Pb, Bi, Po or At can be far off, and in our tests on two lead chalcogenides were about four times the measured ones or more."}, "notes": ["A carrier's mass is the harmonic mean over directions.", "The distance to the next band is the least at one k-point, among the states within 0.1 eV of the edge.", "Spin–orbit coupling on its heavy atoms can change the masses markedly.", "Coordinates of k are in the reciprocal axes of the conventional cell.", "The remaining notes are on the crystal's structure and ground state.", "Nearly all the compounds of At from which the hull is built are copies of like elements' compounds, so a missing competing phase is likelier than usual.", "Spin–orbit coupling, left out unless a result names it, is strong in At. In our r²SCAN tests it raised four astatides' formation energies by 0.2 eV per At atom, lowered KAtF₄'s by as much, and narrowed the astatides' gaps by up to 0.9 eV.", "The ground state's two gaps alone don't show whether spin–orbit coupling has inverted the bands.", "r²SCAN+rVV10 puts Cu's and Ag's filled d levels too high, so such a compound's gap is typically 0.6 to 1.1 eV too narrow, and can close.", "With spin–orbit coupling a gap in r²SCAN+rVV10 is usually too narrow, unless the bands are inverted, so it needn't be nearer the real one than the gap without."], "caution": "The crystal's structure or ground state is in some doubt; see the notes after the results.", "structure": {"cell": {"a": 5.366, "b": 14.217, "c": 4.517}, "sites": [["Ag", "2a", 0, 0, 0], ["Ag", "4d", 0, 0.3461, 0.2665], ["At", "4d", 0, 0.1523, 0.4921], ["Cl", "2b", 0, 0.5, 0.5784]], "relaxed_in": "r²SCAN+rVV10", "starting_structure": "a guess, made by putting other elements into another crystal's structure, with its cell estimated from like compounds, by learned potentials and a fit to DFT's volumes"}, "values": {"electron_mass_mₑ": 0.15, "electron_masses_by_direction_mₑ": {"along b": 0.14, "along c": 0.14, "along a": 0.15}, "electron_density_of_states_mass_mₑ": 0.14, "effective_density_of_conduction_states_at_300_K_per_cm3": 1.3e+18, "conduction_bottom_at": "Γ", "distance_to_the_next_conduction_band_eV": 2.3, "hole_mass_mₑ": 0.6, "hole_masses_by_direction_mₑ": {"along c": 0.3, "along b": 0.84, "along a": 2.0}, "hole_density_of_states_mass_mₑ": 0.79, "effective_density_of_valence_states_at_300_K_per_cm3": 1.7e+19, "valence_top_at": "zone-boundary point k = (0, 1, 0)", "distance_to_the_next_valence_band_eV": 0.74}, "ground_state": {"method": "r²SCAN+rVV10", "program": "dft", "energy_above_hull_meV_per_atom": 54, "magnetic_order": "none"}, "notes_on_the_results": {"notes": ["The remaining notes are on the crystal's structure and ground state.", "The crystal's relaxation moved far from the starting structure."]}, "run_times": {"this_property": ["r²SCAN+rVV10 single point with band energies (6 atoms, 144 k-points, bands at 65 k-points): 72 s on 4 vCPUs (Intel Xeon).", "r²SCAN+rVV10 single point with band energies, 5 runs (6 atoms, 144 k-points): from 28 s (bands at 215 k-points) to 37 s (bands at 320 k-points) on 16 vCPUs (Intel Xeon), summing to 2.9 min.", "BoltzTraP2, band interpolation and Boltzmann transport (6 atoms, 3 bands, 671 irreducible k-points): 29 s on 4 vCPUs (AMD EPYC).", "Together these used 53 vCPU-minutes."]}}